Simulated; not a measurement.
{"formula": "Zr4TiCu", "space_group": "P4/mmm", "property": "electric field gradients and quadrupole couplings", "method": {"name": "r²SCAN", "program": "dft", "known_error": "In our tests on 74 crystals, none a known magnet or with a U, 83 quadrupole couplings lay typically 10% from the measured ones, but small ones can be far off, and in four salts with nearly degenerate d orbitals Fe's Mössbauer splittings were mostly 1.6 to 3 times too large."}, "notes": ["The gradients are for atoms at rest. Vzz is the tensor's principal value of largest size. A coupling is the size of eQVzz/h, for the isotope's tabulated quadrupole moment Q (Stone, IAEA, INDC(NDS)-0833, 2021). A site's number counts its element's sites in the structure's order.", "The gradients are those of the magnetic state, whose order, uneven filling of the orbitals or slight distortion can give a site a gradient or an asymmetry that the structure's symmetry forbids. Where it makes a site's atoms differ, the largest is given. An NQR line leaves out the hyperfine field of that order, which would split it.", "The remaining notes are on the crystal's structure and ground state.", "r²SCAN can give a metal moments that are too large, or that the real one lacks, and can choose the wrong order."], "caution": "Some of these results are doubtful; see the notes after them.", "structure": {"cell": {"a": 3.229, "c": 11.795}, "sites": [["Zr", "2g", 0, 0, 0.355], ["Zr", "2h", 0.5, 0.5, 0.1701], ["Ti", "1a", 0, 0, 0], ["Cu", "1d", 0.5, 0.5, 0.5]], "relaxed_in": "r²SCAN", "starting_structure": "a calculated one from the Alexandria database"}, "values": {"sites": {"Zr1": {"Vzz_1e21_V_per_m2": 0.7, "asymmetry": 0.0, "isotope": "91Zr", "quadrupole_coupling_size_MHz": 2.98, "highest_NQR_line_MHz": 0.894}, "Zr2": {"Vzz_1e21_V_per_m2": -2.39, "asymmetry": 0.0, "isotope": "91Zr", "quadrupole_coupling_size_MHz": 10.2, "highest_NQR_line_MHz": 3.06}, "Ti": {"Vzz_1e21_V_per_m2": 1.18, "asymmetry": 0.0, "isotope": "49Ti", "quadrupole_coupling_size_MHz": 7.04, "highest_NQR_line_MHz": 1.51}, "Cu": {"Vzz_1e21_V_per_m2": -3.13, "asymmetry": 0.0, "Vzz_axis": "along c", "isotope": "63Cu", "quadrupole_coupling_size_MHz": 16.6, "highest_NQR_line_MHz": 8.32}}}, "ground_state": {"method": "r²SCAN", "program": "dft", "energy_above_hull_meV_per_atom": 54, "magnetic_order": "antiferromagnetic"}, "notes_on_the_results": {"notes": ["By Löwdin's projections, Cu's d orbitals hold 9.67 electrons, and dxy + dx²−y² − (dxz + dyz)/2 − dz² is −0.02, with z along the axis of Vzz. These counts move charge from anions to cations, so they compare only between sites with like neighbours, and to about 0.03 electron. A positive imbalance makes Vzz more positive, but uneven p orbitals, which aren't counted, often outweigh it.", "At Zr1, Zr2 and Ti, a coarser mesh of k-points may change the gradient by up to a quarter, or by 0.04 × 10²¹ V/m² where it is small."]}, "run_times": {"this_property": ["r²SCAN single point with electric field gradients, 2 runs (12 atoms, spin-polarised): 36 s (384 k-points) and 58 s (768 k-points) on 16 vCPUs.", "r²SCAN single point (12 atoms, 384 k-points, spin-polarised): 45 s on 16 vCPUs (AMD EPYC).", "Together these used 37 vCPU-minutes."]}}